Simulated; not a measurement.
{"formula": "Zr2ON2", "space_group": "P1", "property": "refractive index and optical absorption", "method": {"name": "r²SCAN by independent particles, moved to HSE06's gap, without excitons, local fields, phonons or spin–orbit coupling", "program": "dft", "known_error": "In our tests on 54 crystals with direct gaps over 1.2 eV, it missed the refractive index measured below the gap by 3% on average, while Abbe numbers were about a quarter too high, and absorption near the edge was often only half the measured."}, "notes": ["The onsets share the error of HSE06's gap. In our tests on 150 semiconductors to which it gave 1 to 4 eV, HSE06 missed the measured gap by 0.3 eV on average, and was up to about 1 eV too narrow in ionic ones.", "The remaining notes are on the crystal's structure and ground state.", "The gap in r²SCAN is typically 20 to 30% too narrow, by our tests."], "caution": "The crystal's structure or ground state is in some doubt; see the notes after the results.", "values": {"refractive_index_at_long_wavelengths": 2.57, "electronic_permittivity": 6.59, "refractive_index_at_589_nm": 2.7, "refractive_index_at_589_nm_by_polarisation": {"at 49° from b": 2.67, "at 34° from a": 2.71, "nearly perpendicular to the ac plane": 2.72}, "birefringence_at_long_wavelengths": 0.037, "birefringence_at_589_nm": 0.048, "abbe_number": 16, "onset_of_direct_absorption_at_1_per_μm_eV": 3.25, "onset_above_band_gap_eV": 0.49, "onset_of_direct_absorption_at_10_per_μm_eV": 3.88, "direct_absorption_at_589_nm_per_μm": 0, "efficiency_of_an_ideal_solar_cell_0.5_μm_thick_by_direct_absorption_percent": 2.8}, "structure": {"cell": {"a": 8.763, "b": 8.788, "c": 8.795, "alpha": 109.5, "beta": 109.29, "gamma": 109.51}, "sites": [["Zr", "1a", 0, 0, 0], ["Zr", "1a", 0.002, 0.4952, 0.5029], ["Zr", "1a", 0.0399, 0.7778, 0.3291], ["Zr", "1a", 0.2203, 0.7395, 0.0376], ["Zr", "1a", 0.2459, 0.0341, 0.7829], ["Zr", "1a", 0.2531, 0.5277, 0.2779], ["Zr", "1a", 0.2827, 0.3107, 0.5378], ["Zr", "1a", 0.4676, 0.288, 0.2529], ["Zr", "1a", 0.4974, 0.0606, 0.5712], ["Zr", "1a", 0.5077, 0.5575, 0.0726], ["Zr", "1a", 0.5465, 0.7755, 0.821], ["Zr", "1a", 0.7257, 0.2509, 0.0369], ["Zr", "1a", 0.7554, 0.5294, 0.7891], ["Zr", "1a", 0.7674, 0.029, 0.2883], ["Zr", "1a", 0.7925, 0.8126, 0.5381], ["Zr", "1a", 0.9731, 0.2874, 0.7567], ["O", "1a", 0.2639, 0.9915, 0.024], ["O", "1a", 0.2871, 0.581, 0.5633], ["O", "1a", 0.4755, 0.9743, 0.7674], ["O", "1a", 0.4808, 0.8088, 0.0516], ["O", "1a", 0.5341, 0.2907, 0.5153], ["O", "1a", 0.7087, 0.0187, 0.5115], ["O", "1a", 0.7177, 0.2673, 0.3068], ["O", "1a", 0.9828, 0.7674, 0.058], ["N", "1a", 0.0173, 0.7601, 0.562], ["N", "1a", 0.0239, 0.2574, 0.5221], ["N", "1a", 0.0281, 0.0765, 0.8017], ["N", "1a", 0.2131, 0.2559, 0.258], ["N", "1a", 0.2237, 0.4871, 0.0161], ["N", "1a", 0.2514, 0.0681, 0.5553], ["N", "1a", 0.3017, 0.8035, 0.3201], ["N", "1a", 0.4954, 0.2976, 0.0183], ["N", "1a", 0.5122, 0.5191, 0.8178], ["N", "1a", 0.5281, 0.5617, 0.3354], ["N", "1a", 0.742, 0.7558, 0.7438], ["N", "1a", 0.7595, 0.2963, 0.8268], ["N", "1a", 0.7892, 0.7943, 0.2727], ["N", "1a", 0.7936, 0.0396, 0.0587], ["N", "1a", 0.9803, 0.494, 0.2456], ["N", "1a", 0.9938, 0.5454, 0.757]], "relaxed_in": "r²SCAN", "starting_structure": "a calculated one from the Materials Project"}, "ground_state": {"method": "r²SCAN", "program": "dft", "energy_above_hull_meV_per_atom": 6, "magnetic_order": "none"}, "notes_on_the_results": {"notes": ["Every transition is moved up by 0.71 eV, which makes the least direct gap 2.87 eV, as in HSE06. The band gap in HSE06 is 2.76 eV, and without phonons nothing is absorbed between the two.", "The transition across r²SCAN's least direct gap, at Γ, is weak: its Kane energy 2|p|²/m is 0.02 eV, as a mean over polarisations. The first transition at that point whose mean Kane energy is 1 eV or more lies 1.24 eV higher.", "Direct absorption that is under 1 per μm, but can still matter in a thick piece, begins at the least direct gap of 2.87 eV.", "Some polarisation reaches 1 per μm at 3.15 eV, and at 3.46 eV all of them do, a spread of 0.31 eV. The first polarisation lies at 34° from c and the last at 43° from a, 89° apart.", "Up to 10 eV, the mean ε₂, smoothed by 0.1 eV, has a peak of 7.9 at 6.3 eV.", "Sunlight (AM1.5G) offers 3.4 mA/cm² above the band gap of 2.76 eV, of which a film 500 nm thick on a mirror, with no reflection at its front, absorbs 1.2 by direct transitions. With only the radiative loss of a perfect absorber with that gap, a film's efficiency would be 2.8%.", "The remaining notes are on the crystal's structure and ground state.", "The crystal lies 6 meV per atom above another structure of this formula, one from the Materials Project in space group P1 too but with its atoms arranged differently."]}, "run_times": {"this_property": ["HSE06 single point with band energies (40 atoms, 3×3×3 k-mesh, bands at 8 k-points): 50 s on 32 vCPUs (AMD EPYC).", "r²SCAN single point with independent-particle optics (40 atoms, 48 k-points, 354 bands, k·p interpolation between the k-points): 2.9 min on 16 vCPUs (Intel Xeon).", "r²SCAN single point with independent-particle optics (40 atoms, 48 k-points, 1 k-point for the optics, 136 empty bands): 85 s on 16 vCPUs (Intel Xeon).", "Together these used 96 vCPU-minutes."]}}